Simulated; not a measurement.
{"formula": "SrSnSi3O9", "space_group": "P-6c2", "property": "point defect", "of": {"defect": "Sn on Si's site"}, "method": {"name": "r²SCAN supercell at one k-point, searched from several starting structures in PBEsol, corrected for its size, and set against HSE06's band edges", "program": "VASP 6.6.1, with our DFT code for the band edges and the permittivity, and pydefect 0.10.1 for the correction"}, "notes": ["Charges from +2 to −2 were calculated, in a supercell of 84 atoms whose images lie 9.9 Å apart. There, at one mean-value k-point, away from Γ, VASP relaxed 19 defect structures with PBEsol, and then, with r²SCAN, the best at each charge that the defect held. A relaxation stops, often at its first step in the second functional, once it is predicted to gain under 4 meV more in the first or 8 meV in the second, and that gain is counted. One that runs out of steps may have up to 50 meV left. The size correction (after Kumagai and Oba) uses a static permittivity of 7.2 to 7.6 by axis.", "O₂ is taken as no richer than at 1000 K and 1 bar, and all else is at 0 K.", "The remaining notes are on the crystal's structure and ground state.", "The gap in r²SCAN is typically 20 to 30% too narrow, by our tests."], "caution": "Some of these results are doubtful; see the notes after them.", "structure": {"cell": {"a": 6.614, "c": 9.902}, "sites": [["Sr", "2a", 0, 0, 0], ["Sn", "2c", "1/3", "2/3", 0], ["Si", "6k", 0.4379, 0.0497, 0.25], ["O", "6k", 0.4157, 0.2852, 0.25], ["O", "12l", 0.0873, 0.3969, 0.1135]], "relaxed_in": "r²SCAN", "starting_structure": "a guess, made by putting other elements into another crystal's structure, and relaxing or resizing it with learned potentials"}, "values": {"host_band_gap_eV": 5.73, "stable_charges": [0, -1, -2], "transition_levels": [{"charges": "0/-1", "above_valence_band_eV": 4.98, "below_conduction_band_eV": 0.75}, {"charges": "-1/-2", "above_valence_band_eV": 5.0, "below_conduction_band_eV": 0.73}], "formation_energy_with_fermi_level_at_valence_band_top_eV": {"0": 2.17, "-1": 7.16, "-2": 12.15}, "formation_energy_with_fermi_level_in_mid_gap_eV": 2.17, "growth_for_these_energies": {"favours_the_defect": "most", "chemical_potentials_from_elements_at_0_K_eV": {"Sn": 0.0, "Si": -3.52}, "in_equilibrium_with": ["solid SnO₂ from the Materials Project", "solid SrSiO₃ from the Materials Project"]}, "opposite_growth": {"chemical_potentials_from_elements_at_0_K_eV": {"Sn": 0.0, "Si": -3.33}, "in_equilibrium_with": ["solid SiO₂ from the Materials Project", "solid SrSiO₃ from the Materials Project"], "adds_to_formation_energy_eV": 0.19}, "unpaired_electrons": {"0": 0, "-1": 1, "-2": 0}}, "ground_state": {"method": "r²SCAN", "program": "our DFT code", "energy_above_hull_meV_per_atom": 0, "magnetic_order": "none"}, "notes_on_the_results": {"notes": ["Aligned by the mean electrostatic potential, HSE06's valence-band top lies 0.86 eV below r²SCAN's, and its conduction-band bottom 0.28 eV above r²SCAN's, whose gap is 4.59 eV with the supercell's settings. These values leave out spin–orbit coupling, which hardly changes the ground state's gap. Unless it is said below, a deep level stays put while those edges move, so its depth changes by that edge's shift.", "At a charge of 0, it has 4 O at 1.90 to 1.99 Å, where Si had 4 O at 1.62 Å, and lies 0.4 Å off the site. At a charge of −1, with one unpaired electron and 78% of the atoms' spin on one Sn and two O, it has 4 O at 1.98 to 2.16 Å, where Si had 4 O at 1.62 Å, and lies 0.5 Å off the site, and one O atom has moved 0.9 Å away from the defect's site. At a charge of −2, it has 3 O at 1.99 to 2.08 Å, where Si had 4 O at 1.62 Å (of which 1 O is now 2.81 Å away), and lies 0.5 Å off the site, and one O atom has moved 1.7 Å away from the defect's site. At a charge of +1 the defect has the localised hole. 82% of its orbital is on one O. The O's 2 bonds to Sn, of 1.90 to 1.99 Å, lengthen by between 0.09 and 0.12 Å, and its bond to Sr, of 2.50 Å, lengthens by 0.21 Å.", "The following capture's numbers are only for information, and aren't settled, since the energy of one of its two charges isn't. At a charge of +1 the defect can capture an electron from the conduction-band bottom, which frees 4.82 eV. The atoms then move, by 3.6 amu^½ Å in mass-weighted distance, and give 1.37 eV to phonons, so the emission peaks at 3.45 eV. Of that relaxation, 0.43 eV is the correction for the cell's size, mostly for the ions' polarisation beyond it. The motion and its forces are only those within the cell. By the forces that set off that motion, the phonons' mean energy is 57 meV, and so the Huang–Rhys factor is 24. That makes the band 0.66 eV wide at half its height in the cold, and 0.73 eV at 300 K. The two states' parabolas cross 2.2 eV up, which is the classical barrier to capture without light. Any error in HSE06's gap passes into these energies.", "A hole traps itself beside it by 0.91 eV, and in the perfect crystal by 0.76 eV, so the defect hardly binds it, and the energy and levels at a charge of +1 aren't counted.", "These numbers aren't settled, and are only for information. With the Fermi level at the valence-band top, the formation energy came out at 3.05 eV at a charge of +2 and 1.26 eV at +1. A localised carrier's energy is from an orbital of the distorted cell without it, and moves with its band edge from r²SCAN to HSE06. Counted from the valence-band top, the runs put the level (+1/0) at 0.91 eV.", "The charge −1 is stable by only 0.01 eV, which is within this method's error, so it may not be stable at all. An electron that might trap itself beside it wasn't sought. Only the nearest neighbours are listed, so longer bonds may be left out. HSE06 often makes so wide a gap too narrow, by a few tenths of an eV or, in the widest, by over 2 eV, so levels may lie further from one edge or both than is given, and one just inside the true gap may be missed. The edges' error also passes into the formation energies of charged states, and of those with a shallow or localised carrier."], "on_the_method": {"known_error": "This sort of defect wasn't checked systematically, but donors' levels deeper than 0.1 eV were 0.4 eV from measured ones on average, and anion vacancies' 0.6 eV; formation energies were 0.5 eV off for Schottky and Frenkel pairs, nearly all in halides, and a like calculation of neutral oxygen vacancies was 0.8 eV off."}}, "run_times": {"this_property": ["Our DFT code, r²SCAN single point (28 atoms, 48 k-points): 28 s on 4 vCPUs (Intel Xeon).", "Our DFT code, HSE06 single point with band energies (28 atoms, 18 k-points, bands at 1 k-point): 35 s on 16 vCPUs (AMD EPYC).", "Our DFT code, r²SCAN single point with band energies (28 atoms, 75 k-points, bands at 4 k-points): 21 s on 4 vCPUs (Intel Xeon).", "Our DFT code, r²SCAN DFPT Γ-point phonons, permittivity and Born charges with their ground state (28 atoms, 48 k-points, further k-points of its own for the field's response): 81 s on 16 vCPUs (AMD EPYC).", "pydefect, finite-size charge corrections, 26 runs: 2 to 5 s each on 4 vCPUs (AMD EPYC), summing to 77 s.", "Its runs, timed or not, include those on the perfect crystal, and any on an element, but not those behind its hull of competing phases."]}}